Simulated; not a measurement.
{"formula": "K2PbCl8", "space_group": "C2/m", "property": "effective masses", "method": {"name": "r²SCAN+rVV10 without spin–orbit coupling or phonons, as the bare bands' conductivity masses, averaged over each edge's carriers at 300 K", "program": "The DFT code and BoltzTraP2 26.3.1"}, "notes": ["A carrier's mass is the harmonic mean over directions.", "The distance to the next band is the least at one k-point, among the states within 0.1 eV of the edge.", "A density-of-states mass gives the effective density of states at 300 K, and can lie under the conductivity mass where a band isn't parabolic.", "Spin–orbit coupling on its heavy atoms can change the masses markedly.", "Coordinates of k are in the reciprocal axes of the conventional cell.", "The remaining notes are on the crystal's structure and ground state.", "The gap of a halide in r²SCAN+rVV10 is typically 25 to 35% too narrow, by our tests."], "caution": "Some of these results are doubtful; see the notes after them.", "structure": {"cell": {"a": 11.906, "b": 8.631, "c": 7.688, "beta": 116.49}, "sites": [["K", "4i", 0.2503, 0, 0.6289], ["Pb", "2a", 0, 0, 0], ["Cl", "4i", 0.2111, 0, 0.9959], ["Cl", "4i", 0.4165, 0, 0.3762], ["Cl", "8j", 0.0783, 0.2044, 0.2679]], "relaxed_in": "r²SCAN+rVV10", "starting_structure": "a calculated one from the Alexandria database"}, "values": {"electron_mass_mₑ": 3.6, "electron_masses_by_direction_mₑ": {"at 24° from the normal to the ab plane": 1.9, "along b": 3.8, "along [10−1]": 16}, "electron_density_of_states_mass_mₑ": 6.2, "effective_density_of_conduction_states_at_300_K_per_cm3": 3.9e+20, "conduction_bottom_at": "near k = (0.39, 0, −0.08)", "distance_to_the_next_conduction_band_eV": 1.51, "hole_mass_mₑ": 13, "hole_masses_by_direction_mₑ": {"at 12° from the normal to the bc plane": 10, "along b": 12, "at 12° from c": 23}, "hole_density_of_states_mass_mₑ": 10, "effective_density_of_valence_states_at_300_K_per_cm3": 8.1e+20, "valence_top_at": "zone-boundary point k = (0, 0, 0.5)", "distance_to_the_next_valence_band_eV": 0.02}, "ground_state": {"method": "r²SCAN+rVV10", "program": "dft", "energy_above_hull_meV_per_atom": 64, "magnetic_order": "none"}, "notes_on_the_results": {"notes": ["HSE06 puts the valence top at zone-boundary point k = (0.5, 0.5, −0.5), so the holes' masses may differ from these."], "on_the_method": {"known_error": "We have no test on bands as narrow as its electrons' and holes', whose masses depend strongly on the functional, and whose real carriers often hop as small polarons."}}, "run_times": {"this_property": ["r²SCAN+rVV10 single point with band energies, 5 runs (11 atoms, 3×3×3 k-mesh): from 10 s (bands at 46 k-points) to 27 s (bands at 320 k-points) on 16 vCPUs (Intel Xeon), summing to 85 s.", "r²SCAN+rVV10 single point with band energies (11 atoms, 3×3×3 k-mesh, bands at 1 k-point): 12 s on 4 vCPUs (Intel Xeon).", "BoltzTraP2, band interpolation and Boltzmann transport (11 atoms, 5 bands, 463 irreducible k-points): 4 s on 4 vCPUs (Intel Xeon).", "Together these used 24 vCPU-minutes."]}}